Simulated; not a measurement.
{"property": "hyperfine couplings of a paramagnetic defect, as ESR and ENDOR would see them", "host": "monoclinic ZrO₂", "formula": "ZrO2", "defect": "Mn on a site of Zr", "symbol": "Mn_Zr", "charge": 2, "spin_S": "1/2", "method": "Every coupling is calculated by DFT, and not measured, in the plane-wave PAW program VASP 6.6.1 (a patched build), with the tensors as in Szász, Hornos, Marsman and Gali (Phys. Rev. B 88, 075202). Each is under its method's name: the screened hybrid HSE06; DD-PBE0, an unscreened hybrid with a share of 1/ε∞ = 0.206 of exact exchange (with ε∞ from r²SCAN in our DFT code); the meta-GGA r²SCAN; or the GGA PBEsol. With less exact exchange a trapped carrier tends to spread further. The cell has 144 sites, on r²SCAN's lattice from our DFT code, with the Γ point alone, a cutoff of 400 eV and the PAW files Mn_pv, O and Zr_sv_GW. The starting structure and the spin came from an earlier search over sites, shapes and spins, in r²SCAN and HSE06 in our DFT code. HSE06 relaxed it at that spin, aiming at forces under 0.05 eV/Å. Each method was then made self-consistent at that one structure and spin, from HSE06's orbitals. The contact term includes VASP's perturbative term for the core's polarisation at Mn and O, which VASP finds with a GGA's potential in every method. It leaves out the frozen core's polarisation at Zr. The calculation is scalar-relativistic, with no spin–orbit coupling, and so has no g shift and no orbital term. It has no vibrations either. Nuclear spins, moments and abundances are from EasySpin's table, after Stone (IAEA INDC(NDS)-0658 and 0650).", "lab_check": "For transition-metal guests' own nuclei, the method missed its check against 28 measured couplings: HSE06's median error in a coupling's size was 39%, with 8 within 30%. DD-PBE0's was 39%, r²SCAN's 51% and PBEsol's 48%. Even the 16 d³ and d⁵ ions of V to Fe, which have little orbital moment, were all too small in size in HSE06, by 30 to 57%. The 5 d⁷ and d⁸ ions of Co, Ni and Cu, whose orbital term is left out, were all too large, by 15 to 216%. For nuclei other than transition-metal guests' own, the method passed its check against 73 measured couplings of 45 centres: HSE06's median error in a coupling's size was 7%, with 65 within 30%. DD-PBE0's was 7%, r²SCAN's 10% and PBEsol's 19%. HSE06's median error in 16 measured quadrupole couplings' sizes was 8%, and 58 of 71 centres had the point group of their source's model. Signs weren't checked, and many of the measured values were read from abstracts or from others' tables. Another 8 measured centres have no finished calculation.", "known_error": "In tests in HSE06 on a few centres, the largest coupling of the atom with the most spin changed by up to 7% in a cell twice as large (5 centres, in SiC, AlN, Si₃N₄ and HfO₂), by up to 3% with a higher cutoff and finer grids (9 centres), and by under 1% when relaxed further (10). In the first two of those tests, weaker couplings changed by up to 11% and 6%. All of those were at the Γ point. For five more centres in smaller cells of InGaZnO₄, In₂O₃ and ZnO, three of them at a mean-value point, the higher cutoff and finer grids changed none by over 4%. In narrower gaps the spin reaches further, and the errors are larger: for Se⁺ in Si, in PBEsol, 512 sites on a mesh changed the nearest Si's coupling by about 20%, and a weaker one by over a factor of two. Each PAW file was tested on a few small radicals or free ions, against all-electron X2C in PySCF in the same functional, with the coupling's operator by our own code. Each isotope below has VASP's error in a for the worst test with s-like spin, and for the worst with pure p or d spin, whose a comes from polarisation alone, where there was such a test. Those errors are percentages of the all-electron HSE06 value, and a positive one lies on the side away from zero. With p or d spin, much of r²SCAN's and PBEsol's difference from HSE06 in a is this error in the core's treatment, so b and the atoms' spins compare the functionals more fairly. The field gradients weren't tested in that way. Quadrupole couplings of B, Zn, Ga, Ge and In may be somewhat off. Searching 47 defects again, with three times the random moves, found a state that was over 0.1 eV lower at 5 of their 154 stable charges (3%), all in oxides.", "definitions": "Couplings are for H = S·A·I, with the state's whole spin S, and include the sign of the isotope's magnetic moment. The isotropic part a is the contact term. The axial part b is half of the dipolar principal value of largest size, so an axial tensor has a + 2b along its axis and a − b across it. At g = 2, 28.0 MHz splits a line by 1 mT. Vzz is the electric field gradient's principal value of largest size, and η is |Vxx − Vyy|/|Vzz|. In the methods other than HSE06, b and Vzz are from the principal values whose axes lie nearest to HSE06's. An atom's spin is the net spin, in electrons, of all the space that is nearer to it than to any other atom, so a vacancy's is shared among its neighbours. The parts by angular momentum are those within its PAW sphere, which misses much of a diffuse orbital and can take in some of a neighbour's. Places are in Å from the defect's middle. They and the axes are in the Cartesian frame of the primitive cell below. A small v is a vacancy.", "notes": ["Another state, with Sz = 3/2, was relaxed too, and in HSE06 lies 0.01 eV above this one, which is too close to tell which is the ground state. That one has opposed spins, and so is a mixture of spin states, whose own energies usually lie further apart.", "In HSE06 the opposed spins add to -2.07, with up to -0.94 on one atom. If that is a further unpaired electron, and not just polarisation, one determinant isn't a pure spin state, and these couplings lack the projection on to one, which can change them by a third or more.", "Spin lies in the d shell of Mn. Except in high-spin d⁵ and octahedral d³, the missing orbital term can change its couplings by up to a factor of three, or even their sign.", "A small a of Zr is rough, and wasn't used in finding the point group. The couplings were calculated with VASP's fine grid doubled. "], "structure_in_HSE06": {"in_words": "One Mn lies 0.39 Å from a 7-fold site of Zr, with 6 O at 1.84 to 2.00 Å.", "atoms_as_element_x_y_z_spin": ["Mn 0.00 0.00 0.00 3.01", "O 1.60 -0.92 0.01 0.01", "O 0.71 0.82 1.53 -0.03", "O -1.02 -1.30 0.92 -0.01", "O -1.47 1.24 0.49 -0.05", "O 0.93 1.44 -1.03 -0.94", "O -0.75 -0.96 -1.59 -0.08", "O -1.37 1.44 -2.20 -0.79"]}, "spin_on_all_atoms_by_element": {"HSE06": {"Mn": 3.01, "O": -2.1, "Zr": 0.08}, "DD-PBE0": {"Mn": 2.96, "O": -2.04, "Zr": 0.08}, "r²SCAN": {"Mn": 2.85, "O": -1.95, "Zr": 0.09}, "PBEsol": {"Mn": 2.55, "O": -1.64, "Zr": 0.09}}, "isotopes": {"⁵⁵Mn": {"I": "5/2", "γ/2π_MHz/T": 10.529, "Q_barn": 0.33, "natural_abundance_percent": 100.0, "tests_on_radicals": {"with pure d spin": {"all_electron_a_in_HSE06_MHz": -291, "VASP's_error_percent": {"HSE06": -9, "r²SCAN": 13, "PBEsol": 0}}}}, "¹⁷O": {"I": "5/2", "γ/2π_MHz/T": -5.774, "Q_barn": -0.0256, "natural_abundance_percent": 0.038, "tests_on_radicals": {"with s-like spin": {"all_electron_a_in_HSE06_MHz": -275, "VASP's_error_percent": {"HSE06": 3, "r²SCAN": 15, "PBEsol": 6}}, "with pure p spin": {"all_electron_a_in_HSE06_MHz": -58.8, "VASP's_error_percent": {"HSE06": 5, "r²SCAN": 69, "PBEsol": 19}}, "VASP's_error_in_b_in_HSE06_percent": 2}}, "⁹¹Zr": {"I": "5/2", "γ/2π_MHz/T": -3.975, "Q_barn": -0.176, "natural_abundance_percent": 11.22, "tests_on_radicals": {"with pure d spin": {"all_electron_a_in_HSE06_MHz": 241, "VASP's_error_percent": {"HSE06": 16, "r²SCAN": 58}}, "with s-like spin": {"all_electron_a_in_HSE06_MHz": -255, "VASP's_error_percent": {"HSE06": -12, "r²SCAN": -9, "PBEsol": -10}}, "VASP's_error_in_b_in_HSE06_percent": 0}}}, "about_the_shells": "No symmetry was imposed on the runs. The approximate point group has those of the crystal's operations that keep the nearby atoms within 0.07 Å (0.2 Å in a flexible network, if its bonds match), and the main spins and their couplings within 15%, in HSE06 or on a mesh if one was run. Spins and tensors are averaged over it, since the supercell and its k-point often have less symmetry than the defect. Where they split like nuclei by more than that, the group found is too low. A shell is the nuclei of one element that lie about as far from the defect's middle and whose principal values match within about 5% of the largest, by symmetry or by chance. Its values are their mean, and its place, neighbours and axis are those of one of them. Only the defect's own atoms, those with the most spin and the most strongly coupled are given, and none that lies nearly as close to the defect's image in the next cell. The values are for one frozen structure, whose spin can be gathered on fewer atoms than ESR finds. A real centre that hops or tunnels between like distortions shows their average, and one on another of the host's sites may differ.", "approximate_point_group": "C1", "shells": [{"nucleus": "⁵⁵Mn", "count": 1, "role": "the defect's own and the one with the most spin in HSE06", "place_Å": "0.00 0.00 0.00", "neighbours": "6 O at 1.84 to 2.00 Å", "spin_on_each_atom": {"HSE06": 3.013, "DD-PBE0": 2.961, "r²SCAN": 2.85, "PBEsol": 2.551}, "spin_in_its_sphere_in_HSE06": {"s": 0.02, "p": 0.035, "d": 2.963}, "isotropic_a_MHz": {"HSE06": -336, "DD-PBE0": -339, "r²SCAN": -288, "PBEsol": -300}, "core's_part_of_a_in_HSE06_MHz": -777, "axial_b_MHz": {"HSE06": 16.7, "DD-PBE0": 17.0, "r²SCAN": 15.9, "PBEsol": 32.7}, "principal_values_in_HSE06_MHz": [-360, -347, -303], "axis_of_b_in_HSE06": "0.46 -0.40 0.80", "quadrupole_coupling_eQVzz/h_MHz": {"HSE06": 26.6, "DD-PBE0": 25.8, "r²SCAN": 23.9, "PBEsol": 24.6}, "η_in_HSE06": 0.36}, {"nucleus": "¹⁷O", "count": 1, "place_Å": "0.93 1.44 -1.03", "from_the_nearest_atom_with_the_most_spin_Å": 2.0, "neighbours": "1 Mn at 2.00 Å and 2 Zr at 2.33 to 2.50 Å", "spin_on_each_atom": {"HSE06": -0.94, "DD-PBE0": -0.921, "r²SCAN": -0.865, "PBEsol": -0.685}, "spin_in_its_sphere_in_HSE06": {"s": -0.015, "p": -0.766}, "isotropic_a_MHz": {"HSE06": 59.3, "DD-PBE0": 54.4, "r²SCAN": 105, "PBEsol": 27.7}, "core's_part_of_a_in_HSE06_MHz": -122, "axial_b_MHz": {"HSE06": 127, "DD-PBE0": 124, "r²SCAN": 115, "PBEsol": 72.7}, "principal_values_in_HSE06_MHz": [313, -68.9, -65.8], "axis_of_b_in_HSE06": "-0.49 0.67 0.55", "quadrupole_coupling_eQVzz/h_MHz": {"HSE06": -13.7, "DD-PBE0": -13.3, "r²SCAN": -11.9, "PBEsol": -6.0}, "η_in_HSE06": 0.44}, {"nucleus": "¹⁷O", "count": 1, "place_Å": "-1.37 1.44 -2.20", "from_the_nearest_atom_with_the_most_spin_Å": 2.96, "neighbours": "3 Zr at 2.16 to 2.23 Å", "spin_on_each_atom": {"HSE06": -0.792, "DD-PBE0": -0.766, "r²SCAN": -0.702, "PBEsol": -0.55}, "spin_in_its_sphere_in_HSE06": {"s": -0.012, "p": -0.653}, "isotropic_a_MHz": {"HSE06": 49.0, "DD-PBE0": 44.4, "r²SCAN": 88.5, "PBEsol": 24.4}, "core's_part_of_a_in_HSE06_MHz": -104, "axial_b_MHz": {"HSE06": 120, "DD-PBE0": 117, "r²SCAN": 108, "PBEsol": 82.5}, "principal_values_in_HSE06_MHz": [289, -71.5, -70.5], "axis_of_b_in_HSE06": "0.51 -0.54 0.67", "quadrupole_coupling_eQVzz/h_MHz": {"HSE06": -13.1, "DD-PBE0": -12.6, "r²SCAN": -11.2, "PBEsol": -7.76}, "η_in_HSE06": 0.03}, {"nucleus": "¹⁷O", "count": 1, "place_Å": "-0.75 -0.96 -1.59", "from_the_nearest_atom_with_the_most_spin_Å": 2.0, "neighbours": "1 Mn at 2.00 Å and 3 Zr at 2.21 to 2.64 Å", "spin_on_each_atom": {"HSE06": -0.075, "DD-PBE0": -0.076, "r²SCAN": -0.074, "PBEsol": -0.064}, "spin_in_its_sphere_in_HSE06": {"s": -0.003, "p": -0.077}, "isotropic_a_MHz": {"HSE06": 15.3, "DD-PBE0": 14.1, "r²SCAN": 13.1, "PBEsol": 9.24}, "core's_part_of_a_in_HSE06_MHz": -12.2, "axial_b_MHz": {"HSE06": -11.0, "DD-PBE0": -11.3, "r²SCAN": -11.7, "PBEsol": -12.1}, "principal_values_in_HSE06_MHz": [34.0, 18.7, -6.75], "axis_of_b_in_HSE06": "0.88 0.04 -0.48", "quadrupole_coupling_eQVzz/h_MHz": {"HSE06": -3.25, "DD-PBE0": -3.13, "r²SCAN": -2.88, "PBEsol": -2.56}, "η_in_HSE06": 0.63}, {"nucleus": "¹⁷O", "count": 1, "place_Å": "-3.00 3.47 -2.64", "from_the_nearest_atom_with_the_most_spin_Å": 5.3, "neighbours": "3 Zr at 2.06 to 2.14 Å", "spin_on_each_atom": {"HSE06": -0.069, "DD-PBE0": -0.076, "r²SCAN": -0.087, "PBEsol": -0.091}, "spin_in_its_sphere_in_HSE06": {"s": -0.002, "p": -0.062}, "isotropic_a_MHz": {"HSE06": 10.3, "DD-PBE0": 9.71, "r²SCAN": 14.0, "PBEsol": 6.78}, "core's_part_of_a_in_HSE06_MHz": -10.1, "axial_b_MHz": {"HSE06": 11.8, "DD-PBE0": 12.7, "r²SCAN": 14.1, "PBEsol": 13.8}, "principal_values_in_HSE06_MHz": [33.9, -1.69, -1.34], "axis_of_b_in_HSE06": "-0.65 0.76 0.05", "quadrupole_coupling_eQVzz/h_MHz": {"HSE06": -0.6, "DD-PBE0": -0.69, "r²SCAN": -0.88, "PBEsol": -0.91}, "η_in_HSE06": 0.85}, {"nucleus": "¹⁷O", "count": 1, "place_Å": "1.60 -0.92 0.01", "from_the_nearest_atom_with_the_most_spin_Å": 1.84, "neighbours": "1 Mn at 1.84 Å and 2 Zr at 2.11 to 2.19 Å", "spin_on_each_atom": {"HSE06": 0.015, "DD-PBE0": 0.025, "r²SCAN": 0.045, "PBEsol": 0.099}, "spin_in_its_sphere_in_HSE06": {"s": -0.001, "p": -0.003}, "isotropic_a_MHz": {"HSE06": 3.33, "DD-PBE0": 2.54, "r²SCAN": -4.27, "PBEsol": -0.4}, "core's_part_of_a_in_HSE06_MHz": 0.59, "axial_b_MHz": {"HSE06": 14.4, "DD-PBE0": 13.9, "r²SCAN": 12.5, "PBEsol": 14.1}, "principal_values_in_HSE06_MHz": [32.2, -12.2, -10.1], "axis_of_b_in_HSE06": "0.89 -0.40 0.21", "quadrupole_coupling_eQVzz/h_MHz": {"HSE06": -4.7, "DD-PBE0": -4.54, "r²SCAN": -4.19, "PBEsol": -3.8}, "η_in_HSE06": 0.17}, {"nucleus": "¹⁷O", "count": 1, "place_Å": "0.71 0.82 1.53", "from_the_nearest_atom_with_the_most_spin_Å": 1.87, "neighbours": "1 Mn at 1.87 Å and 2 Zr at 2.10 Å", "spin_on_each_atom": {"HSE06": -0.031, "DD-PBE0": -0.022, "r²SCAN": -0.003, "PBEsol": 0.032}, "spin_in_its_sphere_in_HSE06": {"s": -0.001, "p": -0.039}, "isotropic_a_MHz": {"HSE06": 2.75, "DD-PBE0": 1.88, "r²SCAN": -1.17, "PBEsol": -0.06}, "core's_part_of_a_in_HSE06_MHz": -5.8, "axial_b_MHz": {"HSE06": 14.2, "DD-PBE0": 13.2, "r²SCAN": 10.8, "PBEsol": 10.9}, "principal_values_in_HSE06_MHz": [31.2, -15.5, -7.45], "axis_of_b_in_HSE06": "0.38 0.38 0.84", "quadrupole_coupling_eQVzz/h_MHz": {"HSE06": -4.45, "DD-PBE0": -4.33, "r²SCAN": -4.02, "PBEsol": -3.84}, "η_in_HSE06": 0.26}, {"nucleus": "⁹¹Zr", "count": 1, "place_Å": "0.40 2.45 -3.06", "from_the_nearest_atom_with_the_most_spin_Å": 3.94, "neighbours": "7 O at 2.03 to 2.33 Å", "spin_on_each_atom": {"HSE06": 0.022, "DD-PBE0": 0.021, "r²SCAN": 0.023, "PBEsol": 0.018}, "spin_in_its_sphere_in_HSE06": {"s": 0.004, "p": 0.001, "d": 0.015}, "isotropic_a_MHz": {"HSE06": -19.0, "DD-PBE0": -16.9, "r²SCAN": -17.0, "PBEsol": -14.0}, "axial_b_MHz": {"HSE06": -1.07, "DD-PBE0": -1.06, "r²SCAN": -1.15, "PBEsol": -0.86}, "principal_values_in_HSE06_MHz": [-21.1, -18.9, -17.0], "quadrupole_coupling_eQVzz/h_MHz": {"HSE06": -47.4, "DD-PBE0": -47.2, "r²SCAN": -46.5, "PBEsol": -46.5}, "η_in_HSE06": 0.24}], "agreement_between_methods": {"about": "Each is against HSE06. The overlap is 1 − Σ|s − s′|/Σ(|s| + |s′|) over all atoms, and is 1 where their spins are the same. The counts and the mean are over the shells above that have a principal value of 5 MHz or more in HSE06, and the mean is of the changes' sizes, in the principal value whose axis lies nearest to that of HSE06's largest. DD-PBE0 has nearly HSE06's share of exact exchange in this host, so their agreement is little test.", "DD-PBE0": {"overlap_of_the_atoms'_spins": 0.98, "shells_with_the_same_sign_of_a": "8 of 8", "same_strongest_shell": true, "mean_change_in_the_largest_principal_value_percent": 5}, "r²SCAN": {"overlap_of_the_atoms'_spins": 0.95, "shells_with_the_same_sign_of_a": "6 of 8", "same_strongest_shell": false, "mean_change_in_the_largest_principal_value_percent": 17}, "PBEsol": {"overlap_of_the_atoms'_spins": 0.85, "shells_with_the_same_sign_of_a": "6 of 8", "same_strongest_shell": true, "mean_change_in_the_largest_principal_value_percent": 20}}, "host_crystal": {"space_group": "P2_1/c", "primitive_cell_Å": ["5.1534 0.0000 -0.0098", "0.0000 5.2249 0.0000", "-0.8617 0.0000 5.2606"], "supercell_matrix": [[-1, -2, -1], [1, -2, 1], [-2, 1, 1]], "nearest_image_Å": 12.5}, "run_times": ["a rough start in PBEsol or PBEsol+U, an HSE06 relaxation, and the couplings in HSE06 and then in the three other methods, in VASP (144 atoms): 14,161 s on 16 vCPUs (AMD EPYC).", "a rough start in PBEsol or PBEsol+U and an HSE06 relaxation of the other state, in VASP (144 atoms): 9,029 s on 16 vCPUs (Intel Xeon)."]}